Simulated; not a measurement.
{"formula": "MgCdSe2", "space_group": "P3m1", "property": "second-order optical susceptibility", "method": {"name": "r²SCAN perturbation theory to third order, for the electrons at low frequency with the ions held, on the structure from r²SCAN+rVV10", "program": "The DFT code, with our own scripts for the figures over directions", "known_error": "In our tests on 17 crystals with gaps over 1.5 eV in r²SCAN, a main entry was typically 15% from the one measured with infrared light and at worst 3 times it, in NaNO₂, and small entries were far rougher."}, "notes": ["The response has local fields but no excitons, and keeps r²SCAN's own gap, which is about 2.0 eV on its k-mesh, though a mesh can miss the band edges.", "d is half of χ⁽²⁾, in Voigt's notation with x along a and z along c. Symmetry, and Kleinman's at low frequency, gives the entries that aren't listed, and all change sign in the inverted crystal.", "A powder's d is Kurtz and Perry's root mean square over orientations, which ignores phase matching. The largest d is a size, without its sign.", "Miller's ratio is the powder's d over the cube of the mean linear susceptibility.", "The remaining notes are on the crystal's structure and ground state.", "The gap in r²SCAN+rVV10 is typically 20 to 30% too narrow, by our tests."], "values": {"powder_d_pm_per_V": 7.23, "largest_d_with_pump_and_harmonic_polarised_alike_pm_per_V": 10.7, "light_polarised_for_that_d": "along c", "d_pm_per_V": {"d33": -10.7, "d22": -7.35, "d31": 4.19}, "refractive_indices_for_light_polarised": {"across c": 2.271, "along c": 2.273}, "miller_ratio_pm_per_V": 0.1}, "structure": {"cell": {"a": 4.262, "c": 6.922}, "sites": [["Mg", "1a", 0, 0, 0], ["Cd", "1b", "1/3", "2/3", 0.4932], ["Se", "1a", 0, 0, 0.6285], ["Se", "1b", "1/3", "2/3", 0.1111]], "relaxed_in": "r²SCAN+rVV10", "starting_structure": "a calculated one from the Open Quantum Materials Database"}, "ground_state": {"method": "r²SCAN+rVV10", "program": "dft", "energy_above_hull_meV_per_atom": 13, "magnetic_order": "none"}, "run_times": {"this_property": ["r²SCAN DFPT Raman tensors and χ⁽²⁾ with their ground state (4 atoms, 144 k-points, 486-point k-mesh for the density and further k-points of its own for the field's response): 76 s on 16 vCPUs (AMD EPYC)."]}}